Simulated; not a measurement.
{"formula": "C2H10Ce2F10N2", "space_group": "C2/c", "property": "Bader charges", "method": {"name": "r²SCAN+rVV10, with Bader's analysis of the density", "program": "our DFT code", "known_error": "In our tests on over 100 crystals, our DFT code's and VASP's mean charges of an element differed by 0.01 e in the median, and by about 0.3 e at most, in perchlorates, where our DFT code's match a calculation with all the electrons."}, "notes": ["Sites are numbered by element in the order of the structure's list, and are given only where an element's atoms differ by 0.05 e or more.", "A Bader charge is not an oxidation state: in a salt it's usually smaller, and in an alloy it also counts how the atoms share the space.", "Our own script averages the atoms' charges, and gives any maximum of the density on a bond between two like atoms of a non-metal or metalloid to those atoms.", "The remaining notes are on the crystal's structure and ground state.", "The gap in r²SCAN+rVV10 is typically 20 to 30% too narrow, by our tests."], "values": {"mean_charges_e": {"N": -1.16, "H": 0.35, "Ce": 2.69, "C": 0.3, "F": -0.71}, "charges_of_unlike_sites_e": {"H1": 0.52, "H2": 0.09, "H3": 0.1, "H4": 0.51, "H5": 0.52}, "mean_basin_volumes_Å3": {"N": 12.6, "H": 3.4, "Ce": 13.8, "C": 7.6, "F": 13.5}}, "structure": {"cell": {"a": 15.71, "b": 7.046, "c": 8.674, "beta": 90.84}, "sites": [["N", "8f", 0.0449, 0.2456, 0.4878], ["H", "8f", -0.001, 0.3086, 0.4173], ["H", "8f", 0.0437, 0.1109, 0.8726], ["H", "8f", 0.0626, 0.0159, 0.6363], ["H", "8f", 0.0632, 0.3439, 0.5695], ["H", "8f", 0.0978, 0.2152, 0.4234], ["Ce", "8f", 0.2202, 0.4076, 0.1707], ["C", "8f", 0.012, 0.0715, 0.5615], ["F", "8f", 0.0805, 0.4279, 0.1709], ["F", "8f", 0.1692, 0.1138, 0.2924], ["F", "8f", 0.1752, 0.1798, 0.9997], ["F", "8f", 0.1795, 0.2729, 0.7068], ["F", "8f", 0.1975, 0.4515, 0.4299]], "relaxed_in": "r²SCAN+rVV10", "starting_structure": "a measured one from the Crystallography Open Database"}, "ground_state": {"method": "r²SCAN+rVV10", "program": "our DFT code", "energy_above_hull_meV_per_atom": 97, "magnetic_order": "none"}, "run_times": {"this_property": ["Our DFT code, r²SCAN+rVV10 single point with Bader charges (52 atoms, 100 k-points): 46 s on 16 vCPUs (AMD EPYC)."]}}